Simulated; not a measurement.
{"series": "NH₂, at the dangling bond that H113 leaves in a stack of SiO₂ on Si(001) (model 3), and in stacks of the same bonding, by the channel's share of Ge", "what_changes": "the channel's share of Ge", "about": "These values are gathered from the members' own records, and the series may have further members that aren't given here. A pair of members is compared in the methods that have both. The methods disagree on it if two put it in opposite orders, each by more than any stated margin, and it's otherwise too close to tell if one is within that margin. Signs are counted likewise. A percentage is null where the mean size is within the margin. Agreement between methods doesn't show that they're right.", "quantities": [{"quantity": "the binding energy against the free atoms or radicals, in eV, with the Fermi level at mid-gap in the material that each member names", "methods_and_checks": [{"for": ["25%: a dangling bond on Si, backed by three O, with Si₀.₇₅Ge₀.₂₅"], "about": "Plane-wave PAW DFT, with waves that fade out about a cutoff of 510 eV and end at 561, the one k-point (¼, ¼, ¼) and 0.01 eV of Gaussian smearing. The meta-GGA r²SCAN and the screened hybrid HSE06 each relaxed all the atoms, at a fixed lattice. The learned potential PET-MAD proposed the forms. Each defect is in its lowest held charge, and a group such as OH is whole unless a note says otherwise. A layer's band edges are calculated apart, in the same functional on a k-mesh, and lined up by the potential at its inner atoms. They are the bulk material's, and lack a thin layer's confinement, though a monolayer's are those of the lone sheet. A crystal's have r²SCAN's shift from spin–orbit coupling, which nothing else has, and a glass's lie in the tails of its bands. Against 10 measured activation energies of H₂'s reaction with dangling bonds and of the H's loss, with zero-point terms, HSE06 was 0.35 eV off on average (16% of their size). That missed our marks, but beat predicting no change between like cases. The others' mean misses were: HISS 0.36 eV (17%), r²SCAN 0.39 eV (18%). At the Si and Ge of a channel, its barriers counted from H₂ in the gas were on average 0.33 eV too low (21%), and its energies to free an H atom 0.48 eV too high (18%). Some of the measured barriers count from H₂ dissolved in the oxide, which could move that first error by 0.1 eV (6%) either way. Those are all in Si, SiGe, SiC or SiO₂, and no other material's, passivant's or step's energy was checked. r²SCAN's anharmonic X–H stretches were on average 2.6% from 12 measured ones, some of them on free surfaces. That failed our check, as it did no better between like cases than predicting no change. Against 10 measured levels of dangling bonds at Si and SiC under SiO₂, HSE06 was 0.58 eV off on average (28% of the gap). That failed our check, as it did no better between like cases than predicting no change. On Si its +1/0 levels were on average 0.31 eV too low (28%), and its 0/−1 levels 0.13 eV too high (12%). On SiC those of a C adatom over a second-layer C, which may not be the measured centre, were 2.01 eV too high (62%). Against 46 measured levels of main-group defects in bulk crystals, placed in the middle of such stacks' channels, HSE06 gave a value for 43, and was 0.13 eV off on average (7% of the gap). That missed our marks, but beat predicting no change between like cases. Against 24 measured levels of transition metals placed likewise, HSE06 was 0.18 eV off on average (13% of the gap). That passed our check. Against 9 measured levels in insulators, which are less surely assigned, HSE06 gave a value for 7, and was 0.54 eV off on average (8% of the insulator's calculated gap), mostly too low. That missed our marks, but beat predicting no change between like cases. Against 36 measured valence offsets at insulators, HSE06 was 0.73 eV off on average (36% of their size), mostly too low. That missed our marks, but beat predicting no change between like cases. HSE06's isotropic hyperfine couplings were a median of 22% from 9 measured ones. That missed our marks, but beat predicting no change between like cases. On SiO₂ on strained Si₀.₇₅Ge₀.₂₅(001): The disorder of so small a cell leaves a built-in field of about 0.5 V/nm in the film, in HSE06, which shifts its levels with depth. The alloy's order has two planes of pure Si and two of half Ge in turn, which a trend with depth will follow. The three planes beside interface 2 have no Ge."}, {"for": ["50%: a dangling bond on Si, backed by three O, with Si₀.₅Ge₀.₅"], "about": "Plane-wave PAW DFT, with waves that fade out about a cutoff of 510 eV and end at 561, the one k-point (¼, ¼, ¼) and 0.01 eV of Gaussian smearing. The meta-GGA r²SCAN and the screened hybrid HSE06 each relaxed all the atoms, at a fixed lattice. The learned potential PET-MAD proposed the forms. Each defect is in its lowest held charge, and a group such as OH is whole unless a note says otherwise. A layer's band edges are calculated apart, in the same functional on a k-mesh, and lined up by the potential at its inner atoms. They are the bulk material's, and lack a thin layer's confinement, though a monolayer's are those of the lone sheet. A crystal's have r²SCAN's shift from spin–orbit coupling, which nothing else has, and a glass's lie in the tails of its bands. Against 10 measured activation energies of H₂'s reaction with dangling bonds and of the H's loss, with zero-point terms, HSE06 was 0.35 eV off on average (16% of their size). That missed our marks, but beat predicting no change between like cases. The others' mean misses were: HISS 0.36 eV (17%), r²SCAN 0.39 eV (18%). At the Si and Ge of a channel, its barriers counted from H₂ in the gas were on average 0.33 eV too low (21%), and its energies to free an H atom 0.48 eV too high (18%). Some of the measured barriers count from H₂ dissolved in the oxide, which could move that first error by 0.1 eV (6%) either way. Those are all in Si, SiGe, SiC or SiO₂, and no other material's, passivant's or step's energy was checked. r²SCAN's anharmonic X–H stretches were on average 2.6% from 12 measured ones, some of them on free surfaces. That failed our check, as it did no better between like cases than predicting no change. Against 10 measured levels of dangling bonds at Si and SiC under SiO₂, HSE06 was 0.58 eV off on average (28% of the gap). That failed our check, as it did no better between like cases than predicting no change. On Si its +1/0 levels were on average 0.31 eV too low (28%), and its 0/−1 levels 0.13 eV too high (12%). On SiC those of a C adatom over a second-layer C, which may not be the measured centre, were 2.01 eV too high (62%). Against 46 measured levels of main-group defects in bulk crystals, placed in the middle of such stacks' channels, HSE06 gave a value for 43, and was 0.13 eV off on average (7% of the gap). That missed our marks, but beat predicting no change between like cases. Against 24 measured levels of transition metals placed likewise, HSE06 was 0.18 eV off on average (13% of the gap). That passed our check. Against 9 measured levels in insulators, which are less surely assigned, HSE06 gave a value for 7, and was 0.54 eV off on average (8% of the insulator's calculated gap), mostly too low. That missed our marks, but beat predicting no change between like cases. Against 36 measured valence offsets at insulators, HSE06 was 0.73 eV off on average (36% of their size), mostly too low. That missed our marks, but beat predicting no change between like cases. HSE06's isotropic hyperfine couplings were a median of 22% from 9 measured ones. That missed our marks, but beat predicting no change between like cases. For SiO₂ on strained Si₀.₅Ge₀.₅(001), the HSE06 barrier for electrons from Si₀.₅Ge₀.₅ into amorphous SiO₂, as a mean over its interfaces, is 0.70 eV (23%) under one laboratory's measurement. On SiO₂ on strained Si₀.₅Ge₀.₅(001): The disorder of so small a cell leaves a built-in field of about 0.5 V/nm in the film, in HSE06, which shifts its levels with depth."}], "members": [{"member": "25%: a dangling bond on Si, backed by three O, with Si₀.₇₅Ge₀.₂₅", "note": "The stack was built round an H atom at this site, so a larger passivant may have less room than one that was there as the insulator grew. Bare: In r²SCAN the search found a lower electronic state for charge −1, whose energy is given without a relaxation of its own. Bare: In charge 0 the atoms ended in different forms in HSE06 and r²SCAN, so part of their difference is one of structure.", "HSE06": 4.97, "HISS": 5.08, "r²SCAN": 4.94}, {"member": "50%: a dangling bond on Si, backed by three O, with Si₀.₅Ge₀.₅", "note": "The stack was built round an H atom at this site, so a larger passivant may have less room than one that was there as the insulator grew.", "HSE06": 4.98, "HISS": 5.09, "r²SCAN": 4.94}], "agreement": {"margin": 0.05, "all methods": {"on_each_member's_sign": {"agree": 2, "disagree": 0}, "on_each_pair's_order": {"agree": 0, "disagree": 0, "too_close_to_tell": 1}}, "HISS against HSE06": {"on_each_member's_sign": {"agree": 2, "disagree": 0}, "on_each_pair's_order": {"agree": 0, "disagree": 0, "too_close_to_tell": 1}, "mean_difference": 0.11, "mean_absolute_difference_as_percent_of_the_mean_size": 2.2, "mean_absolute_difference_in_changes_between_members_as_percent_of_their_mean_size": null}, "r²SCAN against HSE06": {"on_each_member's_sign": {"agree": 2, "disagree": 0}, "on_each_pair's_order": {"agree": 0, "disagree": 0, "too_close_to_tell": 1}, "mean_difference": -0.035, "mean_absolute_difference_as_percent_of_the_mean_size": 0.7, "mean_absolute_difference_in_changes_between_members_as_percent_of_their_mean_size": null}}}, {"quantity": "the energy that passivation takes up, in eV, with atoms exchanged with their elements and the Fermi level at mid-gap in the material that each member names", "methods_and_checks": [{"for": ["25%: a dangling bond on Si, backed by three O, with Si₀.₇₅Ge₀.₂₅"], "about": "Plane-wave PAW DFT, with waves that fade out about a cutoff of 510 eV and end at 561, the one k-point (¼, ¼, ¼) and 0.01 eV of Gaussian smearing. The meta-GGA r²SCAN and the screened hybrid HSE06 each relaxed all the atoms, at a fixed lattice. The learned potential PET-MAD proposed the forms. Each defect is in its lowest held charge, and a group such as OH is whole unless a note says otherwise. A layer's band edges are calculated apart, in the same functional on a k-mesh, and lined up by the potential at its inner atoms. They are the bulk material's, and lack a thin layer's confinement, though a monolayer's are those of the lone sheet. A crystal's have r²SCAN's shift from spin–orbit coupling, which nothing else has, and a glass's lie in the tails of its bands. Against 10 measured activation energies of H₂'s reaction with dangling bonds and of the H's loss, with zero-point terms, HSE06 was 0.35 eV off on average (16% of their size). That missed our marks, but beat predicting no change between like cases. The others' mean misses were: HISS 0.36 eV (17%), r²SCAN 0.39 eV (18%). At the Si and Ge of a channel, its barriers counted from H₂ in the gas were on average 0.33 eV too low (21%), and its energies to free an H atom 0.48 eV too high (18%). Some of the measured barriers count from H₂ dissolved in the oxide, which could move that first error by 0.1 eV (6%) either way. Those are all in Si, SiGe, SiC or SiO₂, and no other material's, passivant's or step's energy was checked. r²SCAN's anharmonic X–H stretches were on average 2.6% from 12 measured ones, some of them on free surfaces. That failed our check, as it did no better between like cases than predicting no change. Against 10 measured levels of dangling bonds at Si and SiC under SiO₂, HSE06 was 0.58 eV off on average (28% of the gap). That failed our check, as it did no better between like cases than predicting no change. On Si its +1/0 levels were on average 0.31 eV too low (28%), and its 0/−1 levels 0.13 eV too high (12%). On SiC those of a C adatom over a second-layer C, which may not be the measured centre, were 2.01 eV too high (62%). Against 46 measured levels of main-group defects in bulk crystals, placed in the middle of such stacks' channels, HSE06 gave a value for 43, and was 0.13 eV off on average (7% of the gap). That missed our marks, but beat predicting no change between like cases. Against 24 measured levels of transition metals placed likewise, HSE06 was 0.18 eV off on average (13% of the gap). That passed our check. Against 9 measured levels in insulators, which are less surely assigned, HSE06 gave a value for 7, and was 0.54 eV off on average (8% of the insulator's calculated gap), mostly too low. That missed our marks, but beat predicting no change between like cases. Against 36 measured valence offsets at insulators, HSE06 was 0.73 eV off on average (36% of their size), mostly too low. That missed our marks, but beat predicting no change between like cases. HSE06's isotropic hyperfine couplings were a median of 22% from 9 measured ones. That missed our marks, but beat predicting no change between like cases. On SiO₂ on strained Si₀.₇₅Ge₀.₂₅(001): The disorder of so small a cell leaves a built-in field of about 0.5 V/nm in the film, in HSE06, which shifts its levels with depth. The alloy's order has two planes of pure Si and two of half Ge in turn, which a trend with depth will follow. The three planes beside interface 2 have no Ge."}, {"for": ["50%: a dangling bond on Si, backed by three O, with Si₀.₅Ge₀.₅"], "about": "Plane-wave PAW DFT, with waves that fade out about a cutoff of 510 eV and end at 561, the one k-point (¼, ¼, ¼) and 0.01 eV of Gaussian smearing. The meta-GGA r²SCAN and the screened hybrid HSE06 each relaxed all the atoms, at a fixed lattice. The learned potential PET-MAD proposed the forms. Each defect is in its lowest held charge, and a group such as OH is whole unless a note says otherwise. A layer's band edges are calculated apart, in the same functional on a k-mesh, and lined up by the potential at its inner atoms. They are the bulk material's, and lack a thin layer's confinement, though a monolayer's are those of the lone sheet. A crystal's have r²SCAN's shift from spin–orbit coupling, which nothing else has, and a glass's lie in the tails of its bands. Against 10 measured activation energies of H₂'s reaction with dangling bonds and of the H's loss, with zero-point terms, HSE06 was 0.35 eV off on average (16% of their size). That missed our marks, but beat predicting no change between like cases. The others' mean misses were: HISS 0.36 eV (17%), r²SCAN 0.39 eV (18%). At the Si and Ge of a channel, its barriers counted from H₂ in the gas were on average 0.33 eV too low (21%), and its energies to free an H atom 0.48 eV too high (18%). Some of the measured barriers count from H₂ dissolved in the oxide, which could move that first error by 0.1 eV (6%) either way. Those are all in Si, SiGe, SiC or SiO₂, and no other material's, passivant's or step's energy was checked. r²SCAN's anharmonic X–H stretches were on average 2.6% from 12 measured ones, some of them on free surfaces. That failed our check, as it did no better between like cases than predicting no change. Against 10 measured levels of dangling bonds at Si and SiC under SiO₂, HSE06 was 0.58 eV off on average (28% of the gap). That failed our check, as it did no better between like cases than predicting no change. On Si its +1/0 levels were on average 0.31 eV too low (28%), and its 0/−1 levels 0.13 eV too high (12%). On SiC those of a C adatom over a second-layer C, which may not be the measured centre, were 2.01 eV too high (62%). Against 46 measured levels of main-group defects in bulk crystals, placed in the middle of such stacks' channels, HSE06 gave a value for 43, and was 0.13 eV off on average (7% of the gap). That missed our marks, but beat predicting no change between like cases. Against 24 measured levels of transition metals placed likewise, HSE06 was 0.18 eV off on average (13% of the gap). That passed our check. Against 9 measured levels in insulators, which are less surely assigned, HSE06 gave a value for 7, and was 0.54 eV off on average (8% of the insulator's calculated gap), mostly too low. That missed our marks, but beat predicting no change between like cases. Against 36 measured valence offsets at insulators, HSE06 was 0.73 eV off on average (36% of their size), mostly too low. That missed our marks, but beat predicting no change between like cases. HSE06's isotropic hyperfine couplings were a median of 22% from 9 measured ones. That missed our marks, but beat predicting no change between like cases. For SiO₂ on strained Si₀.₅Ge₀.₅(001), the HSE06 barrier for electrons from Si₀.₅Ge₀.₅ into amorphous SiO₂, as a mean over its interfaces, is 0.70 eV (23%) under one laboratory's measurement. On SiO₂ on strained Si₀.₅Ge₀.₅(001): The disorder of so small a cell leaves a built-in field of about 0.5 V/nm in the film, in HSE06, which shifts its levels with depth."}], "members": [{"member": "25%: a dangling bond on Si, backed by three O, with Si₀.₇₅Ge₀.₂₅", "note": "The stack was built round an H atom at this site, so a larger passivant may have less room than one that was there as the insulator grew. Bare: In r²SCAN the search found a lower electronic state for charge −1, whose energy is given without a relaxation of its own. Bare: In charge 0 the atoms ended in different forms in HSE06 and r²SCAN, so part of their difference is one of structure.", "HSE06": -3.49, "HISS": -3.73, "r²SCAN": -3.46}, {"member": "50%: a dangling bond on Si, backed by three O, with Si₀.₅Ge₀.₅", "note": "The stack was built round an H atom at this site, so a larger passivant may have less room than one that was there as the insulator grew.", "HSE06": -3.5, "HISS": -3.74, "r²SCAN": -3.46}], "agreement": {"margin": 0.05, "all methods": {"on_each_member's_sign": {"agree": 2, "disagree": 0}, "on_each_pair's_order": {"agree": 0, "disagree": 0, "too_close_to_tell": 1}}, "HISS against HSE06": {"on_each_member's_sign": {"agree": 2, "disagree": 0}, "on_each_pair's_order": {"agree": 0, "disagree": 0, "too_close_to_tell": 1}, "mean_difference": -0.24, "mean_absolute_difference_as_percent_of_the_mean_size": 6.9, "mean_absolute_difference_in_changes_between_members_as_percent_of_their_mean_size": null}, "r²SCAN against HSE06": {"on_each_member's_sign": {"agree": 2, "disagree": 0}, "on_each_pair's_order": {"agree": 0, "disagree": 0, "too_close_to_tell": 1}, "mean_difference": 0.035, "mean_absolute_difference_as_percent_of_the_mean_size": 1.0, "mean_absolute_difference_in_changes_between_members_as_percent_of_their_mean_size": null}}}]}